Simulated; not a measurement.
{"formula": "Sr2Pb2ErCu3O8", "space_group": "P4/mmm", "property": "altermagnetism and spin splitting", "method": {"name": "r²SCAN+U (U = 3 eV on Cu)", "program": "our DFT code", "known_error": "Its classing of a given order agreed with a second analysis for all 137 antiferromagnets in our tests, so it is as sure as the calculated order and structure."}, "notes": ["The class leaves out the moments of the 4f electrons that are held in the core, and so holds only while those have no order of their own.", "The values leave out spin–orbit coupling.", "The remaining notes are on the crystal's structure and ground state.", "Er is calculated as trivalent, with its 4f electrons held in the core, so their moment and levels are left out. Its PAW file is pslibrary's, regenerated with an added f projector that was set by agreement with VASP.", "VASP's runs for spin–orbit coupling didn't start from the ground state's filling of the orbitals, and with a U they may have ended in others.", "In our tests on ten oxides and oxychlorides of divalent Cu, the gap in r²SCAN with a U missed measured ones by 0.4 eV on average, and was from 1.0 too narrow to 0.4 too wide.", "The ground state's values with spin–orbit coupling are our DFT code's without it, plus the changes that VASP finds in r²SCAN+U, since our DFT code can't add it with our PAW files that hold 4f electrons in the core.", "r²SCAN+U can choose the wrong magnetic order, or give one to a crystal that really has none.", "Where Cu is beyond divalent, the gap and the moments can be false: r²SCAN with a U gave both to LaCuO₃, whose films are paramagnetic metals (Wang et al., arXiv:2504.07369, 2025)."], "structure": {"cell": {"a": 3.796, "c": 15.784}, "sites": [["Sr", "2g", 0, 0, 0.2187], ["Pb", "2h", 0.5, 0.5, 0.3858], ["Er", "1a", 0, 0, 0], ["Cu", "1b", 0, 0, 0.5], ["Cu", "2h", 0.5, 0.5, 0.1028], ["O", "2g", 0, 0, 0.3819], ["O", "2h", 0.5, 0.5, 0.2497], ["O", "4i", 0, 0.5, 0.0897]], "relaxed_in": "r²SCAN+U (U = 3 eV on Cu)", "starting_structure": "a calculated one from the Materials Project"}, "values": {"is_altermagnet_without_4f_moments": false, "largest_spin_moment_within_a_sphere_without_4f_moments_μB": 0.59}, "ground_state": {"method": "r²SCAN+U", "program": "our DFT code", "energy_above_hull_meV_per_atom": 18, "magnetic_order_without_4f_moments": "antiferromagnetic"}, "notes_on_the_results": {"notes": ["In the calculated order, spins are opposed in all of the Cu2–Cu2 pairs at 3.25 Å and in all at 3.80 Å. An element's sites are numbered as they come in the structure. The real crystal's pattern can be another.", "It isn't an altermagnet, since a translation takes one spin's atoms to the other's, which makes the two spins' bands the same at every k-point. None of the orders that were searched is one."]}}